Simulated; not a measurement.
{"formula": "Ba2Pd3Si5", "space_group": "Ibam", "property": "plasma frequency and Fermi velocity", "method": {"name": "r²SCAN", "program": "The DFT code and BoltzTraP2 26.3.1", "known_error": "In our tests on 28 metals, its plasma frequencies missed the measured ones by 13% in the median and were mostly too high, most of all in the magnets Fe and FeSn, at 1.7 and 2.6 times the measured."}, "notes": ["BoltzTraP2 interpolated the bands from 1718 irreducible k-points. The sums over the Fermi surface are at 300 K, without spin–orbit coupling. The plasma frequency is Drude's, unscreened. All electrons are taken to have one mean free path λ, which isn't calculated. Correlations that make electrons heavier are left out."], "values": {"plasma_frequency_eV": 2.97, "rms_fermi_velocity_1e5_m_per_s": 4.08, "resistivity_times_mean_free_path_1e-16_ohm_m2": 24.8, "lowest_plasma_frequency_eV": 2.82, "highest_plasma_frequency_eV": 3.16, "resistivity_times_mean_free_path_along_best_axis_1e-16_ohm_m2": 21.8, "resistivity_times_mean_free_path_along_worst_axis_1e-16_ohm_m2": 28.4}, "structure": {"cell": {"a": 10.553, "b": 12.402, "c": 6.073}, "sites": [["Ba", "8j", 0.2408, 0.3739, 0], ["Pd", "4a", 0, 0, 0.25], ["Pd", "8j", 0.1076, 0.6319, 0], ["Si", "4b", 0.5, 0, 0.25], ["Si", "8g", 0, 0.2383, 0.25], ["Si", "8j", 0.126, 0.1215, 0]], "relaxed_in": "r²SCAN", "starting_structure": "a calculated one from the Alexandria database"}, "ground_state": {"method": "r²SCAN", "program": "dft", "energy_above_hull_meV_per_atom": 61, "magnetic_order": "none"}, "notes_on_the_results": {"notes": ["The plasma frequency is 3.16 eV along b, 2.94 along c and 2.82 along a, with a root mean square of 2.97. On their own k-mesh, these sums have 0.40 states per eV and atom at the Fermi level.", "The resistivity times λ is 21.8 × 10⁻¹⁶ Ω m² along b, 25.1 along c and 28.4 along a, with a harmonic mean of 24.8."]}, "run_times": {"this_property": ["r²SCAN single point with band energies, 10 runs (20 atoms, 144 k-points): from 14 s (bands at 51 k-points) to 63 s (bands at 859 k-points) on 16 vCPUs (AMD EPYC), summing to 7.8 min.", "BoltzTraP2, band interpolation and Boltzmann transport, 5 runs (20 atoms, 8 bands): from 2 s (51 irreducible k-points) to 18 s (1,718 irreducible k-points) on 4 vCPUs (AMD EPYC), summing to 31 s.", "Together these used 2.1 vCPU-hours."]}}